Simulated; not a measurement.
{"formula": "Ca2PdGa5", "space_group": "Cmcm", "property": "optical response and colour of a metal", "method": {"name": "r²SCAN", "program": "dft", "known_error": "In our tests on 21 metals, its reflectance near 633 nm missed the measured one by 4 percentage points in the median, but by 19 to 28 in copper, TiN and AuAl₂, and in an earlier test by 38 in VN."}, "notes": ["The spectrum is that of independent particles, without local fields or spin–orbit coupling. The free electrons' damping isn't calculated, but taken as 0.1 eV. The transitions between bands are smeared by 0.1 eV, and their lifetimes, which would smooth peaks and dips, are left out.", "A reflectance is a flat surface's at normal incidence, and the colour is that of its mirror reflection in daylight. They and ε are means over polarisations. The film is free-standing and has that mean ε, and the sunlight is AM1.5G. The sphere is far smaller than the wavelength, and a value for a range is a mean over photon energy. The dip is the lowest clear local minimum from 390 to 750 nm, and its place is only rough.", "The lowest plasmon is taken as the first energy at which ε₁ rises through zero with an ε₂ under 2, or under 5 if that zero is sharp. The strongest peak of energy loss can lie far higher. Over 8 eV ε₁ often grazes zero, so the plasmon can be many eV wide, and another zero could have counted. Its energy hasn't been tested against measurement."], "structure": {"cell": {"a": 4.216, "b": 16.659, "c": 9.132}, "sites": [["Ca", "4a", 0, 0, 0], ["Ca", "4c", 0, 0.1962, 0.25], ["Pd", "4c", 0, 0.5561, 0.25], ["Ga", "4c", 0, 0.4078, 0.25], ["Ga", "8f", 0, 0.1902, 0.6082], ["Ga", "8f", 0, 0.3556, 0.5265]], "relaxed_in": "r²SCAN", "starting_structure": "a calculated one from the Alexandria database"}, "values": {"unscreened_plasma_energy_of_free_electrons_eV": 3.44, "least_unscreened_plasma_energy_over_polarisations_eV": 2.61, "polarisation_of_plasmon_and_onset": "along a", "lowest_plasmon_eV": 12.49, "interband_onset_eV": null, "reflectance_percent": {"450 nm": 60, "550 nm": 62, "633 nm": 62, "650 nm": 63}, "permittivity_at_633_nm": {"ε1": -4.4, "ε2": 25}, "dip_in_reflectance": {"wavelength_nm": 410, "reflectance_percent": 56}, "interband_ε2": {"0.5 eV": 68, "0.75 eV": 58, "1 eV": 43, "1.25 eV": 36, "1.5 eV": 34, "2 eV": 25, "3 eV": 14, "5 eV": 5.3}, "plasmonic_quality_−ε1/ε2_at_633_nm": 0.18, "colour_CIELAB": {"L*": 83, "a*": -1, "b*": 2, "C*": 2}, "sunlight_absorbed_by_an_opaque_piece_percent": 37, "daylight_through_a_10_nm_film_percent": 18, "width_of_hyperbolic_range_eV": 0.0, "absorption_of_a_small_sphere_in_water_um2_per_um3": {"400 to 700 nm": 14, "700 to 1350 nm": 3.9}, "mean_interband_ε2_from_800_to_2500_nm": 47}, "ground_state": {"method": "r²SCAN", "program": "dft", "energy_above_hull_meV_per_atom": 75, "magnetic_order": "none"}, "notes_on_the_results": {"notes": ["The free electrons' plasma energy is 3.44 eV (4.3 along a, 2.6 along b and 3.2 along c). The plasmon is given for light polarised along a, where the crystal conducts best. That polarisation's ε₁ first rises through zero at 1.01 eV, but with an ε₂ of 20 that is too damped to count as a plasmon. The lowest zero that is sharp, or has little loss, is the plasmon at 12.49 eV.", "For light polarised along a, the ε₂ of the transitions between bands is already over 1 at 0.3 eV, the lowest energy that is looked at, so no onset is given. A clear window, in which it stays under 1 just above the plasmon, is looked for only where the plasmon lies under 5 eV.", "At 633 nm, by axis, ε is 4.2 + 30i along a, −9.7 + 23i along b and −7.8 + 21i along c. Depending on the polarisation, it reflects 58% along a, 65% along b and 63% along c, a contrast of 7 points.", "The absorption of a small sphere of it in water has no strong, clear peak between 0.5 and 5 eV, but rises to 96 μm² per μm³ by 5 eV. The sphere's plasmon needs ε₁ near −3.5 and a small ε₂.", "From 0.3 eV, the lowest energy that is looked at, to 2.13 eV, ε₁ is negative for one polarisation and positive for another. But to count as hyperbolic it has to be larger in size than ε₂ in both, and no such range is 0.05 eV wide. Within that stretch it comes nearest at 0.62 eV, where ε is −27 + 33i along a, 24 + 66i along b and 4.2 + 113i along c."]}, "run_times": {"this_property": ["r²SCAN single point with independent-particle optics (16 atoms, 240 k-points, 120-point k-mesh for the optics, 227 bands, k·p interpolation between the k-points): 86 s on 16 vCPUs (AMD EPYC)."]}}